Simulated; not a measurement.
{"property": "core-level binding energies and their shifts (XPS)", "surface": "amorphous HfO₂ with 6.7 F per nm²", "species": "AcOH (acetic acid), adsorbed whole. 1 of its O is bonded to 1 Hf of the surface. It donates 1 hydrogen bond. Within the slab 1 Hf–F bond opened.", "structure_from": "r²SCAN+rVV10 in our DFT code relaxed it, after a search with a learned potential. It's the lowest structure found in which the adsorbate stays whole, but the search also met a lower product of a reaction. In that functional it lies at -1.66 eV from the clean slab and the free adsorbate.", "series": ["Core levels after adsorption of AcOH on amorphous HfO₂, changing how the surface is ended"], "slab": "The slab was cut from a glass that the learned potential PET-MAD-S 1.6 quenched from the melt, and that r²SCAN+rVV10 relaxed to zero stress. Its lower part is held, and carries three split water molecules. That potential placed the water, and annealed the slab, and r²SCAN+rVV10 then chose among several forms. The top's F atoms took the places of the hydroxyls from four split water molecules. Here its cell has 57 O, 28 Hf, 8 F, 10 H and 2 C in all, on 1.19 nm², which makes 0.84 of the added species per nm². This is one patch of 1.2 nm² of one glass, whose sites differ from each other and from other patches'. The clean face is metastable, as a rearranged form of a slab of 97 atoms lies about 0.3 eV lower in r²SCAN+rVV10.", "definition": "A binding energy is the energy that takes one electron out of that atom's core shell, with the other electrons relaxed and the nuclei held, as in the main line of an X-ray photoelectron spectrum (XPS). It counts from the clean face's vacuum level, with the substrate's own lines held where they are on the clean face, as spectra are aligned in practice. A measured spectrum counts from the sample's Fermi level, and so lies several eV lower, so it's the distances between the lines here, the substrate's included, that compare with one. A shift is this line less the other, so that a positive one is a higher binding energy. Its initial-state part is the change in the depth of the shell's Kohn–Sham level without a hole, and its final-state part is the rest, which is negative where the hole is better screened. Satellites, multiplets and vibrations are left out.", "method": "Plane-wave PAW DFT in VASP 6.6.1, in r²SCAN, HSE06 and PBEsol, all on that one structure, with a cutoff of 450 eV, real-space projectors, Gaussian smearing of 0.05 eV, the Γ point, and the Coulomb kernel cut off across the vacuum. The PAW files are O, Hf_sv_GW, F, H and C. Each energy is the difference of two self-consistent total energies, with and without the hole (ΔSCF). The hole is spherical and has no spin, and the rest of the core is frozen. The runs have no spin. The electron leaves the slab. Our own classical correction turns the thin slab, with a hole in every cell, into a thick solid with one hole. It treats the hole as a charge in a layered dielectric (after Komsa and Pasquarello, Phys. Rev. Lett. 110, 095505, 2013), whose permittivity is the slab's own answer to a field in r²SCAN. With a hole the bands' fillings are held, with few or no empty bands, so VASP's warnings of too few bands and of their order are expected. The energy is minimised until a step gains under 3 meV, or for at most 16 steps (twice, if those still gain over 30), in PBEsol from the ground state's orbitals, and then in each other functional from the last one's. That aims at the state which grows out of the ground state, though where the hole pulls an empty level down, electrons can drift into it. Charges are Bader's, from critic2, and count the hole's own. They're only a rough guide to a shift, since a hole makes its atom's basin swell, and the border between two atoms of one element moves easily. So a species' gain of Bader electrons overstates what the hole draws from the slab, most of all where its atom is bonded to the surface. A bond here is a distance within about 0.4 Å of the sum of two covalent radii.", "scale": "The calculation gives only differences, so each functional is made to match one measured line of each element, which no shift depends on: O 1s at 539.9 eV in H2O gas (as given by Ozaki et al., 2016); C 1s at 290.84 eV in CH4 gas (as given by Wang and Chong, 2025); Hf 4f7/2 at 14.2 eV from the Fermi level in hafnium (as given by the X-Ray Data Booklet), with HSE06 made to match r²SCAN on HfCl4 gas instead; F 1s at 694.31 eV in HF gas (as given by Beach, 1985). ", "known_errors": "Our lab check was on OH, water and small molecules on oxides, half of them on TiO₂. r²SCAN missed 14 measured shifts between two lines of one element in one sample by 0.30 eV on average, or 11% of their mean size (HSE06 by 0.31 eV and PBEsol by 0.29 eV), and by 1.1 at most, and had the right sign in 14 of the 14 of 0.2 eV or more. It missed 4 distances between lines of unlike elements by 0.34 eV on average, or 0.16% (HSE06 by 0.26 eV and PBEsol by 0.53 eV), and by 0.5 at most. That met our own marks. It had no case like this one, with such a species on this sort of substrate, so these values' errors may be larger. A transition metal's own line in a compound is less sure: r²SCAN missed 6 measured shifts of Ti, Cr, Fe and Co between gases by 0.45 eV on average, or 18% (HSE06 by 0.30 eV). The scale of Hf is set in a metallic crystal, and carries over to other materials less well. On such scales r²SCAN's binding energies of gases were off from measurements by -0.1 to +0.1 eV for Sn, -1.2 to -0.3 eV for Ti, -1.1 to -0.3 eV for Cr, +0.3 to +0.4 eV for Fe and +0.2 to +0.9 eV for Co (at most 0.3%), and no other element was tested. A distance between such a line and another element's has that error too, and shifts between like compounds should be surer. On the molecules by which we chose the PAW files, r²SCAN's shifts differed on average from those of all-electron PySCF, whose whole core relaxes, by 0.03 eV for O (2%; 8 molecules; 0.05 eV in the final-state part alone), 0.05 eV for C (1%; 10 molecules; 0.03 eV in the final-state part alone), 0.04 eV for Hf (2%; 3 molecules; 0.25 eV in the final-state part alone) and 0.03 eV for F (3%; 8 molecules; 0.01 eV in the final-state part alone). In tests on a few insulators and semiconductors, a line moved by 0.03 eV on average and 0.16 at most with the holes twice as far apart, at the same coverage (21 holes, in PBEsol); by 0.03 eV on average and 0.10 at most with a thicker slab (9 holes, in PBEsol); by 0.01 eV on average and 0.08 at most with a finer k-mesh (15 holes, in PBEsol); by 0.03 eV on average and 0.13 at most with a cutoff of 600 eV and exact projectors (9 holes, in r²SCAN). Between our thin slabs of one compound, the distance of the substrate's own lines from each other varies by up to about 0.4 eV (0.7 in SrTiO₃). No shift of a surface species from a free molecule was checked against measurements, and such a one also has the error of the face's vacuum level. The lines are for this coverage, and include the field of the species in the other cells. In three PBEsol tests outside metals, a quarter of the coverage moved a line by 0.14 to 0.37 eV, or 14 to 27% of the species' change to the vacuum level. A line also depends on its structure: bonds 0.02 Å shorter moved one molecule's Hf 4f by 0.22 eV.", "substrate": {"about": "Its own lines are of a hole on one atom near the clean slab's middle, which is only 7 Å under its outermost atoms, moved by their initial-state shifts to the mean of that element's atoms there.", "binding_energy_eV": {"Hf 4f7/2": {"r²SCAN": 21.88, "HSE06": 21.89, "PBEsol": 21.55}, "O 1s": {"r²SCAN": 535.63, "HSE06": 535.63, "PBEsol": 535.78}}, "standard_deviation_of_those_atoms'_levels_in_r²SCAN_eV": {"Hf": 0.26, "O": 0.31}, "electronic_permittivity_in_the_slab's_middle_in_r²SCAN": 4.3, "change_of_the_vacuum_level_from_the_clean_face's_in_r²SCAN_eV": -0.73}, "lines": [{"line": "O 1s", "atom": "O1", "which_is": "O in AcOH, bonded to C, and to Hf of the surface", "atoms_like_it_with_itself": 1, "bond_lengths_ang": {"C": [1.24], "surface Hf": [2.13]}, "height_over_the_clean_face's_outermost_heavy_atom_ang": -0.6, "binding_energy_eV": {"r²SCAN": 538.78, "HSE06": 538.79, "PBEsol": 538.77}, "shifts": [{"from": "the substrate's own line", "eV": {"r²SCAN": 3.15, "HSE06": 3.17, "PBEsol": 3.0}, "initial-state_part_in_r²SCAN_eV": 1.67, "final-state_part_in_r²SCAN_eV": 1.48}, {"from": "free AcOH's O bonded to C", "eV": {"r²SCAN": 0.6, "HSE06": 0.6, "PBEsol": 0.51}, "initial-state_part_in_r²SCAN_eV": 2.03, "final-state_part_in_r²SCAN_eV": -1.43}], "in_r²SCAN": {"bader_charge_without_and_with_the_hole_e": [-1.26, -0.72], "species'_gain_of_bader_electrons_with_the_hole": 0.15, "correction_for_the_hole's_images_already_included_eV": 2.9}}, {"line": "C 1s", "atom": "C2", "which_is": "C in AcOH, bonded to 2 O and C", "atoms_like_it_with_itself": 1, "bond_lengths_ang": {"O": [1.24, 1.3], "C": [1.48]}, "height_over_the_clean_face's_outermost_heavy_atom_ang": 0.4, "doubt": "Its energy was slow to settle, probably as electrons drifted into a level that the hole pulls down. So every functional's value may include some or all of that transfer, and a measured line may be split, or lie higher. ", "binding_energy_eV": {"r²SCAN": 295.25, "HSE06": 295.77, "PBEsol": 295.05}, "shifts": [{"from": "free AcOH's C bonded to 2 O and C", "eV": {"r²SCAN": -0.01, "HSE06": 0.29, "PBEsol": -0.11}, "initial-state_part_in_r²SCAN_eV": 2.0, "final-state_part_in_r²SCAN_eV": -2.01}], "in_r²SCAN": {"bader_charge_without_and_with_the_hole_e": [1.59, 0.45], "species'_gain_of_bader_electrons_with_the_hole": 0.39, "correction_for_the_hole's_images_already_included_eV": 2.75}}, {"line": "O 1s", "atom": "O3", "which_is": "O in AcOH, bonded to H and C", "atoms_like_it_with_itself": 1, "bond_lengths_ang": {"H": [1.0], "C": [1.3]}, "hydrogen_bonds": ["donated to F, 1.56 Å from the H"], "height_over_the_clean_face's_outermost_heavy_atom_ang": 0.6, "binding_energy_eV": {"r²SCAN": 540.12, "HSE06": 540.17, "PBEsol": 540.05}, "shifts": [{"from": "the substrate's own line", "eV": {"r²SCAN": 4.49, "HSE06": 4.55, "PBEsol": 4.27}, "initial-state_part_in_r²SCAN_eV": 2.6, "final-state_part_in_r²SCAN_eV": 1.89}, {"from": "free AcOH's O bonded to H and C", "eV": {"r²SCAN": -0.01, "HSE06": 0.03, "PBEsol": -0.09}, "initial-state_part_in_r²SCAN_eV": 1.35, "final-state_part_in_r²SCAN_eV": -1.36}], "in_r²SCAN": {"bader_charge_without_and_with_the_hole_e": [-1.23, -0.72], "species'_gain_of_bader_electrons_with_the_hole": 0.14, "correction_for_the_hole's_images_already_included_eV": 2.99}}, {"line": "C 1s", "atom": "C4", "which_is": "C in AcOH, bonded to 3 H and C", "atoms_like_it_with_itself": 1, "bond_lengths_ang": {"H": [1.09, 1.09, 1.09], "C": [1.48]}, "height_over_the_clean_face's_outermost_heavy_atom_ang": 1.4, "binding_energy_eV": {"r²SCAN": 291.59, "HSE06": 291.65, "PBEsol": 291.51}, "shifts": [{"from": "free AcOH's C bonded to 3 H and C", "eV": {"r²SCAN": 0.01, "HSE06": 0.04, "PBEsol": -0.05}, "initial-state_part_in_r²SCAN_eV": 0.98, "final-state_part_in_r²SCAN_eV": -0.97}], "in_r²SCAN": {"bader_charge_without_and_with_the_hole_e": [0.04, -1.12], "species'_gain_of_bader_electrons_with_the_hole": 0.1, "correction_for_the_hole's_images_already_included_eV": 3.16}}, {"line": "Hf 4f7/2", "atom": "Hf5", "which_is": "surface Hf bonded to 3 O and 3 F, and to O of the species", "atoms_like_it_with_itself": 1, "bond_lengths_ang": {"O": [1.98, 2.04, 2.04], "F": [2.21, 2.22, 2.24], "species O": [2.13]}, "height_over_the_clean_face's_outermost_heavy_atom_ang": -2.7, "binding_energy_eV": {"r²SCAN": 22.57, "HSE06": 22.6, "PBEsol": 22.18}, "shifts": [{"from": "the substrate's own line", "eV": {"r²SCAN": 0.68, "HSE06": 0.72, "PBEsol": 0.63}, "initial-state_part_in_r²SCAN_eV": 0.47, "final-state_part_in_r²SCAN_eV": 0.21}], "in_r²SCAN": {"bader_charge_without_and_with_the_hole_e": [2.71, 2.88], "correction_for_the_hole's_images_already_included_eV": 2.49}}, {"line": "F 1s", "atom": "F6", "which_is": "surface F bonded to Hf", "atoms_like_it_with_itself": 1, "bond_lengths_ang": {"Hf": [1.99]}, "hydrogen_bonds": ["accepted from O, 1.56 Å from the H"], "height_over_the_clean_face's_outermost_heavy_atom_ang": -1.5, "binding_energy_eV": {"r²SCAN": 690.95, "HSE06": 690.9, "PBEsol": 690.93}, "in_r²SCAN": {"bader_charge_without_and_with_the_hole_e": [-0.76, 0.01], "correction_for_the_hole's_images_already_included_eV": 2.65}}], "agreement_of_the_functionals": {"shifts_whose_sign_they_agree_on": 4, "shifts_whose_sign_they_disagree_on": 1, "other_shifts_within_0.1_eV_of_zero_in_one_or_more": 2, "their_mean_span": "0.18 eV, or 14% of the shifts' mean size"}, "clean_face's_top_atoms'_binding_energies_in_r²SCAN_eV": ["F bonded to 2 Hf, 1.6 Å deep: 691.22", "Hf bonded to 5 O and F, 3.2 Å deep: 22.53", "O bonded to 3 Hf, 2.7 Å deep: 535.73", "F bonded to Hf, 0.0 Å deep: 690.53", "Hf bonded to 6 O and F, 3.5 Å deep: 22.35", "Hf bonded to 5 F and O, 1.8 Å deep: 23.44", "Hf bonded to 3 O and 4 F, 2.7 Å deep: 22.87", "Hf bonded to 4 O and 2 F, 3.4 Å deep: 22.77"], "structure": {"about": "In Å, with z along the outward normal. The atoms with lines are numbered, and the rest of the species and the slab's nearest atoms follow.", "cell_ang": [[11.045, 0.0, 0.0], [-0.301, 10.819, 0.0], [0.0, 0.0, 25.0]], "atoms": ["O1 0.00 0.00 0.00", "C2 0.60 0.27 1.05", "O3 1.78 -0.22 1.28", "C4 0.02 1.16 2.08", "Hf5 -0.62 0.34 -2.01", "F6 2.27 -1.48 -0.88", "H -0.97 0.77 2.35", "H -0.15 2.14 1.64", "H 0.66 1.23 2.96", "H 2.05 -0.77 0.49", "O -1.41 1.46 -3.43", "Hf 2.70 -1.12 -2.79", "O -0.73 -1.18 -3.37", "O 1.27 0.48 -2.78", "F -1.93 -1.32 -1.34", "F 0.02 2.35 -1.31", "F -2.36 1.41 -1.09", "F -0.89 4.01 0.64", "O 4.71 -1.62 -2.65", "O 3.02 -3.47 -3.07", "O -3.64 -0.12 -2.95", "Hf -3.28 2.01 -2.86", "Hf -2.65 -2.03 -3.20", "Hf -0.56 4.28 -1.22"]}, "run_times": ["the ground state of a slab in VASP, in PBEsol and then r²SCAN and then HSE06, with its answer to a field (105 atoms): 1,916 s on 16 vCPUs (Intel Xeon).", "a core hole of a slab in VASP, in PBEsol and then r²SCAN and then HSE06, 6 runs (105 atoms): 1,223 to 1,966 s each on 16 vCPUs (AMD EPYC, Intel Xeon)."]}